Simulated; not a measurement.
{"property": "adsorption energy", "adsorbate": "SO2", "adsorbate_name": "sulfur dioxide", "adsorbate_formula": "O2S", "surface": "bare Mo(110)", "series": ["Adsorption of SO2 on the close-packed faces of bare metals, changing the metal", "Adsorption of SO2 on the metals, nitrides and oxides that meet in selective deposition, changing the surface"], "definition": "The energy of the slab with one adsorbate, less those of the relaxed clean slab and the free adsorbate, so that a negative one means binding. It has no zero-point, thermal or spin–orbit term.", "method": "Plane-wave PAW DFT, with a dipole correction and Gaussian smearing of 0.2 eV, extrapolated to none. r²SCAN+rVV10 relaxed the slabs at a cutoff of 570 eV with a Γ-centred 3×3 mesh. rev-vdW-DF2 and vdW-DF2 each relaxed the lowest structure and its references again, with no search of its own (so a looser form may be lower in it) and with the slab scaled to its own lattice, at 510 eV (570 for vdW-DF2). The free adsorbate is in a box, at Γ with 0.01 eV of smearing. The DFT code's cutoffs are the middle of a smooth edge, and its single points have its search for lower electronic states. The slab's runs have no spin.", "slab": "The slab was cut from the bulk crystal, with 4 atomic layers. The lowest 2 are held at the bulk's places. Its cell has 64 Mo, and one adsorbate on one side, which is 0.89 per nm².", "search": "The learned potential PET-MAD with D3 and another learned potential proposed poses from 208 starts and 24 further moves. DFT took a few steps in 11 trials, and went on to relax 4. The search was for the whole molecule, and didn't look for its reactions, whose products may lie much lower. Starts were put in contact, so a barrier may lie between the gas and a structure here.", "known_errors": "Against 16 measured energies of NH₃ and small organic molecules on Cu, Ag, Au and Pt, r²SCAN+rVV10 failed our check. It missed them by 0.22 eV on average (31% of their mean), always binding too strongly, and changes between like cases by 0.22 eV (42%). The other methods' errors in the energies were 11% in rev-vdW-DF2, 34% in vdW-DF2 and 55% in RPBE (4 cases). Against the RPA on its own structures, on Cu, Ru, Mo and TiN, r²SCAN+rVV10 bound molecules more strongly by 0.42 eV on average (44%, in 38 cases), and atoms and radicals by 0.45 eV (12%, in 17). rev-vdW-DF2 did so by 21% and 13%. In 70 random cases, two searches that were at least as thorough as this one differed by over 0.05 eV in five (by up to 1.2 eV, or about 50%), and in a sixth only one of them found a minimum with the molecule whole. So a lower structure is missed in a few per cent or more. In 25 cases, 1.3 to 2 times the area moved the energy by 0.02 eV on average (1%), and 0.19 at most. On ten metallic faces two more held layers moved CO's and O's energies by 0.06 eV on average (2%), and by 0.13 at most.", "adsorption_energy_eV": {"r²SCAN+rVV10": -3.56, "rev-vdW-DF2": -3.29, "vdW-DF2": null}, "why_null": {"vdW-DF2": "It didn't keep this form in that functional. It is split into 2 × O (bonded to the surface's Mo) and S (bonded to the surface's Mo). Within the adsorbate 2 S–O bonds opened."}, "agreement": "The 2 functionals agree on the sign. They span 0.27 eV, or 8% of r²SCAN+rVV10's value.", "lower_product_from_another_start": {"about": "So in r²SCAN+rVV10 the whole adsorbate is at best metastable. The barrier to this wasn't calculated and may be high, and other products may lie lower.", "binding": "It is split into 2 × O (bonded to the surface's Mo) and S (bonded to the surface's Mo). Within the adsorbate 2 S–O bonds opened.", "energy_from_the_same_zero_eV": {"r²SCAN+rVV10": -9.2, "rev-vdW-DF2": -8.54, "vdW-DF2": -7.99}}, "log10_of_the_desorption_rate_per_s": {"about": "Only an estimate, which takes the binding energy for the barrier. Its prefactor of 1e16 per second is assumed, and could be off by two or three powers of ten. Each 0.1 eV of error in the energy is about another, and r²SCAN+rVV10 mostly binds too strongly, so the true rate is probably higher, and may lie outside the range. A reaction may come first.", "150 °C": {"r²SCAN+rVV10": -26, "range_over_the_functionals": [-26, -23]}, "300 °C": {"r²SCAN+rVV10": -15, "range_over_the_functionals": [-15, -13]}}, "in_r²SCAN+rVV10": {"geometry": {"about": "A bond here is a distance within 0.4 Å of the sum of two covalent radii, or 0.3 Å with H.", "binding": "Its S is bonded to 1 Mo of the surface; 2 of its O are each bonded to 2 Mo of the surface.", "bonds_to_the_surface": {"adsorbate S (which had bonds to 2 O) to surface Mo": {"ang": [2.41], "bond_index_ICOBI": [0.56]}, "adsorbate O (which had bonds to 1 S) to surface Mo": {"ang": [2.11, 2.11, 2.28, 2.28], "bond_index_ICOBI": [0.41, 0.41, 0.28, 0.27]}}, "height_of_its_lowest_O_over_the_outermost_Mo_ang": 1.77, "its_most_changed_bonds_free_and_adsorbed_ang": {"S–O": [[1.437, 1.659], [1.437, 1.659]]}, "angles_free_and_adsorbed_deg": {"at its bonded S": [[119.1], [93.1]]}, "largest_move_in_the_slab_but_for_H_ang": {"Mo": 0.11}, "shortest_distance_to_its_periodic_images_ang": 9.03}, "parts_of_the_energy_eV": {"straining_the_slab": 0.22, "straining_the_adsorbate": 2.67, "joining_the_two_in_those_shapes": -6.45}, "rVV10's_term_within_the_whole_eV": -0.34, "bader_charges_e": {"net_on_the_adsorbate's_atoms": -1.33, "at_its_closest_bonds_before_and_after": {"adsorbate S (which had bonds to 2 O)": [2.46, 0.98], "adsorbate O (which had bonds to 1 S)": [-1.23, -1.16], "surface Mo": [-0.07, 0.07]}}, "dipole_of_the_free_adsorbate_debye": 1.56, "work_function_clean_and_covered_eV": [4.74, 4.75], "d_band_centre_of_the_clean_site_from_the_fermi_level_eV": {"Mo": -0.22}, "vibrations": {"about": "Harmonic and unscaled. The slab is fixed but for atoms bonded to the adsorbate (unless 6.5 or more times as heavy as their partner), so some modes are partly the slab's. The zero-point change is with all of it fixed. The adsorbed list has only modes with over 12% of their kinetic energy on the adsorbate. Modes against the surface are rough, and those under 100 cm⁻¹ aren't listed.", "free_per_cm": [1369, 1166, 519], "adsorbed_per_cm": [611, 585, 510, 392, 356, 273, 237, 204, 177, 140, 133, 133, 114, 106], "change_of_zero_point_energy_on_adsorption_eV": 0.01}, "structure": {"about": "In Å, from the slab's nearest atom, with z along the outward normal.", "cell_ang": [[10.891, 0.0, 0.0], [-3.63, 10.268, 0.0], [0.0, 0.0, 24.0]], "adsorbate": ["O 3.22 -1.50 1.69", "S 1.60 -1.70 2.01", "O 1.25 -0.11 1.69"], "nearest_atoms_of_the_slab": ["Mo 0.00 0.00 0.00", "Mo 3.74 -2.65 0.00", "Mo 2.79 -0.02 0.02", "Mo 0.92 -2.67 -0.08", "Mo 5.50 -0.03 -0.11", "Mo 1.88 2.53 -0.11", "Mo -0.84 2.52 -0.09", "Mo 6.40 -2.60 -0.09", "Mo -1.78 -2.62 -0.08", "Mo 1.86 -5.20 -0.08"]}}, "as_the_other_functionals_relaxed_it": {"rev-vdW-DF2": {"lattice_longer_by_percent": 0.1, "bond_from_its_S_to_Mo_ang": 2.37}}, "orbital_levels_from_the_vacuum_eV": {"about": "An empty level within 1.2 eV of the vacuum is left out.", "r²SCAN+rVV10": {"free_adsorbate": {"highest_filled": -8.32, "lowest_empty": -4.34}}}, "runs_below": "They are those on the slab with its adsorbate, and any that ran out of memory. The references' had like inputs, and are left out with their warnings. The first steps were stopped after six on purpose, which the DFT code can call a failure.", "run_times": ["relaxations with a learned potential, and not DFT (67 atoms): 21 s on one shared H100.", "search for poses with the learned potential PET-MAD-S 1.6.0 and D3 (67 atoms): 462 s on 16 vCPUs (Intel Xeon).", "r²SCAN+rVV10 first steps from several poses in the DFT code, 4 runs (67 atoms): 549 to 1,206 s each on 8 vCPUs (AMD EPYC, Intel Xeon).", "r²SCAN+rVV10 relaxation, 3 runs (67 atoms): 492 to 935 s each on 8 vCPUs (Intel Xeon).", "r²SCAN+rVV10 forces at displaced structures, for vibrations, in the DFT code (67 atoms): 8,197 s on 8 vCPUs (Intel Xeon).", "run in the DFT code that needed more memory: 588 s on 8 vCPUs (Intel Xeon).", "r²SCAN+rVV10 single point (67 atoms): 451 s on 16 vCPUs (Intel Xeon).", "r²SCAN+rVV10 single point (67 atoms): 798 s on 8 vCPUs (Intel Xeon).", "rev-vdW-DF2 relaxation, 2 runs (67 atoms): 165 to 460 s each on 8 vCPUs (AMD EPYC, Intel Xeon).", "rev-vdW-DF2 single point, 2 runs (67 atoms): 91 to 814 s each on 8 vCPUs (AMD EPYC, Intel Xeon).", "vdW-DF2 relaxation, 2 runs (67 atoms): 315 to 1,491 s each on 8 vCPUs (AMD EPYC, Intel Xeon).", "vdW-DF2 single point, 2 runs (67 atoms): 209 to 215 s each on 8 vCPUs (Intel Xeon)."]}